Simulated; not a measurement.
{"formula": "Ba3NiRu2O9", "space_group": "P6_3/mmc", "property": "vacancy", "of": {"defect": "O vacancy", "site": ["O", "6h", 0.5163, 0.0326, 0.25], "charge": 0}, "method": {"name": "r²SCAN+U (U = 2.4 eV on Ni) supercell, relaxed in a fixed cell", "program": "dft", "known_error": ""}, "notes": ["It is in an antiferromagnetic supercell of 120 atoms that repeats every 11.5 Å.", "With a U, the energy of elemental O has a shift that is fitted to measured formation enthalpies.", "In the compound the chemical potential of O is at most its element's, and wherever it is lower, the vacancy costs less by as much.", "Only the neutral defect was calculated, though in a crystal with a gap a charged one may cost less.", "An element's sites are numbered in the order in which the structure lists them.", "The remaining notes are on the crystal's structure and ground state.", "A non-collinear magnetic order, of which none was calculated, may be lower.", "r²SCAN+U can choose the wrong magnetic order, or give one to a crystal that really has none."], "caution": "Some of these results are doubtful; see the notes after them.", "values": {"formation_energy_with_its_atom_put_in_its_element_eV": 3.57, "element_as": "O₂'s fitted energy", "change_of_net_moment_muB": 0.0}, "structure": {"cell": {"a": 5.757, "c": 14.155}, "sites": [["Ba", "2b", 0, 0, 0.25], ["Ba", "4f", "1/3", "2/3", 0.0889], ["Ni", "2a", 0, 0, 0], ["Ru", "4f", "1/3", "2/3", 0.6538], ["O", "6h", 0.5163, 0.0326, 0.25], ["O", "12k", 0.1708, 0.3416, 0.5832]], "relaxed_in": "r²SCAN+U (U = 2.4 eV on Ni)", "starting_structure": "a calculated one from the Materials Project"}, "ground_state": {"method": "r²SCAN+U", "program": "dft", "energy_above_hull_meV_per_atom": 0, "magnetic_order": "antiferromagnetic"}, "notes_on_the_results": {"notes": ["Of the sites that DFT relaxed, the cheapest is O1.", "Relaxing moves the nearest atoms: 2 Ru by 0.07 Å inwards.", "The crystal's gap in r²SCAN+U is 1.29 eV, and the vacancy leaves no level deep in it, and no free electrons or holes. Its filled levels lie up to about 0.3 eV above the valence band, so any electrons that it frees lie there or lower.", "Taken as a simple anion's, the vacancy frees two electrons. A U can hold them on single atoms, so relaxations were started with them on chosen atoms, and with none chosen. In the lowest, no single atom with a U takes up much of them. Every start ended in that state. Other placements may be lower.", "A learned potential (PET-OMat) gave DFT its first guesses, and found no other low minimum by pushing the atoms around this vacancy. Also relaxed: another O1, 0.15 eV higher (its largest move is O's 0.19 Å and its highest filled level lies about 0.5 eV above the valence band); O2, 0.37 eV higher (its largest move is O's 0.18 Å and its highest filled level lies about 0.9 eV above the valence band); another O2, 0.47 eV higher (its largest move is O's 0.27 Å and its highest filled level lies about 1.1 eV above the valence band).", "The remaining notes are on the crystal's structure and ground state.", "In its magnetic order, a distortion shifts atoms by up to 0.05 Å, which is averaged out in the structure that is given.", "The crystal has moments on Ru, which has no U, and in our tests on such compounds the gap in r²SCAN+U was typically a third of HSE06's.", "The ground state leaves out spin–orbit coupling, which is strong on Ru, and can change or remove the moments, and with them the order and any gap."]}, "run_times": {"this_property": ["The learned potential PET-OMat, relaxations of a supercell with a vacancy (119 atoms, 4 defect positions): 92 s on 16 vCPUs (AMD EPYC).", "r²SCAN+U relaxation in a fixed cell, 11 runs (4 k-points, spin-polarised): from 82 s (120 atoms, 5 steps) to 5.8 min (119 atoms, 14 steps) on 16 vCPUs (AMD EPYC), summing to 36 min.", "r²SCAN+U single point, 4 runs (spin-polarised): from 19 s (60 atoms, 8 k-points) to 4.5 min (119 atoms, 16 k-points) on 16 vCPUs (AMD EPYC), summing to 8.1 min.", "Together these used 12 vCPU-hours.", "Its runs, timed or not, include those on the perfect crystal, but not any shared ones behind its element's energy."]}}